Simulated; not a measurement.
{"formula": "MgTiO3", "space_group": "R-3", "property": "the optical frequencies, with the atoms that move in each", "method": {"name": "lattice dynamics at Γ, starting from the crystal as relaxed in PBEsol", "program": "our DFT code", "run_in": "PBEsol", "as_run": ["Our DFT code calculated the vibrations at Γ by perturbation theory in PBEsol, for the relaxed crystal."], "in_general": "The harmonic frequencies at the zone centre of the primitive cell are calculated in the ground state's own method and magnetic order, for a metal or an insulator. They leave out the longitudinal shift, anharmonicity and the rest of the zone, so they can't show that a crystal is stable. Against 15 or more crystals' measurements, r²SCAN's and HSE06's highest frequency was typically 2 or 3% off, more if soft. Our DFT code gives the force constants, or VASP the forces on displaced atoms, from which our own scripts take them. The scripts impose the crystal's symmetry and the acoustic sum rule, and find the modes."}, "notes": ["Our DFT code calculated the vibrations at Γ by perturbation theory in PBEsol, for the relaxed crystal."], "structure": {"cell": {"a": 5.05, "c": 13.859}, "sites": [["Mg", "6c", 0, 0, 0.1449], ["Ti", "6c", 0, 0, 0.3558], ["O", "18f", 0.0177, 0.3728, 0.9201]], "relaxed_in": "PBEsol", "starting_structure": "a measured one from the Crystallography Open Database"}, "values": {"lowest_optical_vibration_at_Γ_in_cm⁻¹": 222, "highest_vibration_at_Γ_without_the_longitudinal_shift_in_cm⁻¹": 702}, "notes_on_the_results": {"notes": ["Optical vibrations at Γ in cm⁻¹, each with the element that has the largest share of its kinetic energy: 222 (75% Ti), 262 (×2, 44% O), 275 (×2, 88% O), 296 (71% Mg), 299 (58% O), 314 (×2, 50% Ti), 317 (×2, 53% Mg), 346 (×2, 55% Mg), 380 (95% O), 398 (48% O), 432 (×2, 92% O), 476 (×2, 65% O), 481 (98% O), 497 (61% O), 542 (×2, 85% O), 637 (×2, 83% O), 699 (93% O), 702 (98% O). In a polar crystal these are the transverse frequencies.", "Each element's frequency in cm⁻¹, if one of its atoms moved in every primitive cell, all in step, with the other atoms held, as a root mean square over sites and directions: Mg 315, Ti 349 and O 461. The root mean square of all the frequencies at Γ, with the three acoustic ones as zero, is 414 cm⁻¹."]}, "run_times": {"this_calculation": ["Our DFT code, PBEsol DFPT Γ-point phonons with their ground state (10 atoms, 98 k-points): 14 s on 16 vCPUs (Intel Xeon)."]}}